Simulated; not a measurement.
{"formula": "Rb2AgLuF6", "space_group": "Fm-3m", "property": "spin–orbit splittings at the band edges", "method": {"name": "r²SCAN with spin–orbit coupling", "program": "dft", "known_error": "In our tests on 11 semiconductors with no atom heavier than tellurium, r²SCAN's split-off energies were typically 5% under the measured ones (in Carrier and Wei, arXiv:cond-mat/0403409), while its gaps are usually too narrow, and its spin splittings have had only one test against measurement (Sakano et al., arXiv:1205.3005)."}, "notes": ["The bands, and so the gap, were made self-consistent with spin–orbit coupling, with no atom moved.", "The crystal has an inversion, which with time reversal keeps every level twofold, so no band's spins are split.", "r²SCAN puts lutetium's filled 4f level too high, so it may form the valence top here or mix into it, where a real crystal's doesn't.", "The remaining notes are on the crystal's structure and ground state.", "r²SCAN puts Cu's and Ag's filled d levels too high, so such a compound's gap is typically 1 to 2 eV too narrow, and can close."], "structure": {"cell": {"a": 9.03}, "sites": [["Rb", "8c", 0.25, 0.25, 0.25], ["Ag", "4a", 0, 0, 0], ["Lu", "4b", 0.5, 0.5, 0.5], ["F", "24e", 0.2658, 0, 0]], "relaxed_in": "r²SCAN", "starting_structure": "a guess, made by putting other elements into another crystal's structure, and relaxing or resizing it with learned potentials"}, "values": {"r²SCAN_gap_without_the_coupling_eV": 3.29, "r²SCAN_gap_with_the_coupling_eV": 3.22, "valence_top_at": "L", "conduction_bottom_at": "Γ", "valence_spin_splitting_meV": 0, "valence_spin_splitting_coefficient_α_eV_Å": 0, "conduction_spin_splitting_meV": 0, "conduction_spin_splitting_coefficient_α_eV_Å": 0}, "ground_state": {"method": "r²SCAN", "program": "dft", "energy_above_hull_meV_per_atom": 33, "magnetic_order": "none"}, "notes_on_the_results": {"notes": ["Without the coupling, neither edge is a threefold level that lies clear of the other bands, so no split-off energy is given."]}, "run_times": {"this_property": ["r²SCAN+SOC single point with band energies (10 atoms, 4×4×4 k-mesh, with a search for the band edges over many further k-points): 7 s on 16 vCPUs (Intel Xeon)."]}}